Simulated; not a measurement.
{"formula": "RbGdTe2", "space_group": "R-3m", "property": "relaxed structure and formation energy", "method": {"name": "r²SCAN+rVV10", "program": "dft"}, "notes": ["A learned potential took the relaxation's first steps, and DFT finished it. No distortion of lower symmetry was looked for, except any that an order of spins or orbitals brings, so the crystal may be unstable against one.", "The values with spin–orbit coupling rest on a further run, with no atom moved and the spins started along c. All the others leave it out.", "The hull is built from a list of measured and predicted phases of these elements, in the same method. Most of those were relaxed by a learned potential and then loosely by DFT, which in a few left the potential's cell as it was.", "The formation energy is relative to bcc Rb, ferromagnetic hcp Gd and trigonal Te.", "Its gap is called direct or indirect in the zone of the magnetic cell, which is twice as large as the crystal's primitive cell and folds its bands.", "The gap in r²SCAN+rVV10 is typically 20 to 30% too narrow, by our tests.", "With spin–orbit coupling a gap in r²SCAN+rVV10 is usually too narrow, so it needn't be nearer the real one than the gap without.", "r²SCAN+rVV10 can choose the wrong magnetic order, or give one to a crystal that really has none."], "caution": "Some of these results are doubtful; see the notes after them.", "structure": {"cell": {"a": 4.526, "c": 25.294}, "sites": [["Rb", "3a", 0, 0, 0], ["Gd", "3b", 0, 0, 0.5], ["Te", "6c", 0, 0, 0.2345]], "relaxed_in": "r²SCAN+rVV10", "before_relaxation": {"source": "a calculated one from the Alexandria database", "space_group": "R-3m", "cell": {"a": 4.574, "c": 25.64}, "sites": [["Rb", "3a", 0, 0, 0], ["Gd", "3b", 0, 0, 0.5], ["Te", "6c", 0, 0, 0.2335]]}}, "values": {"formation_energy_eV_per_atom": -1.634, "energy_above_hull_meV_per_atom": 0, "cohesive_energy_eV_per_atom": 4.17, "band_gap_eV": 1.64, "gap_is_direct": false, "least_direct_gap_eV": 1.76, "density_g_per_cm3": 5.53, "volume_Å3_per_atom": 37.4, "magnetic_order": "antiferromagnetic", "kind_of_order_is_decided_in_this_method": true, "net_moment_μB_per_formula_unit": 0.0, "formation_energy_with_spin_orbit_eV_per_atom": -1.627, "band_gap_with_spin_orbit_eV": 1.38, "dimensions_of_bonding": 3, "is_polar": false, "nearest_neighbours_Å": {"Gd–Te": 3.13, "Rb–Te": 3.62}, "neighbours": {"Rb": "6 Te at 3.62 Å [RbTe₆ octahedron, angles 77 to 103°]", "Gd": "6 Te at 3.13 Å [GdTe₆ octahedron]", "Te": "3 Gd at 3.13 Å and 3 Rb at 3.62 Å"}, "lowest_mixture_of_other_formulas": [{"formula": "Gd2Te3", "space_group": "Pnma", "share_of_atoms": 0.625, "formation_energy_eV_per_atom": -1.648, "structure_is_from": "the Materials Project"}, {"formula": "Rb2Te", "space_group": "Pnma", "share_of_atoms": 0.375, "formation_energy_eV_per_atom": -1.198, "structure_is_from": "the Materials Project"}], "energy_above_that_mixture_meV_per_atom": -155}, "notes_on_the_results": {"notes": ["Through its 6 Te, Gd shares edges with 6 Gd. That count leaves out Rb.", "Another structure of this formula, one built by analogy with a form of RbYTe₂, in space group P6_3/mmc, lies 3 meV per atom above the crystal, which counts as a tie, and has nearly the same volume.", "The relaxed crystal is itself among the listed phases, one built by analogy with a form of RbSmTe₂."], "on_the_method": {"known_error": "On compounds with a large volume per atom in our tests, it missed measured formation enthalpies by 0.06 eV per atom and volumes by 1.7% on average. Its competing phases and elements may have used any of our builds. Put on one zero, their energies agreed within 0.13 meV per atom in nine of ten, but about one magnetic run in fifty ended in another state."}}, "run_times": {"relaxation_and_ground_state": ["The learned potential PET-OMat, first guess at the structure, which DFT may not use (4 atoms): 9 s on 4 vCPUs (AMD EPYC).", "r²SCAN+rVV10 single point, 8 runs (spin-polarised): from 8 s (4 atoms, 50 k-points, light settings) to 20 s (8 atoms, 64 k-points, light settings) on 4 vCPUs, summing to 88 s.", "r²SCAN+rVV10 relaxation (4 atoms, 64 k-points, spin-polarised, 5 steps): 23 s on 4 vCPUs (Intel Xeon).", "r²SCAN+rVV10 relaxation, 2 runs (spin-polarised): 8 s (4 atoms, 256 k-points, 3 steps) and 14 s (8 atoms, 128 k-points, 4 steps) on 16 vCPUs (AMD EPYC).", "r²SCAN+rVV10 single point with band energies, 2 runs (8 atoms, 128 k-points, spin-polarised): 10 s (bands at 25 k-points) and 18 s (bands at 85 k-points) on 16 vCPUs (AMD EPYC).", "r²SCAN+rVV10 single point with band energies (8 atoms, 25 k-points, bands at 11 k-points, spin-polarised): 14 s on 4 vCPUs (AMD EPYC).", "r²SCAN+rVV10+SOC single point with band energies, 2 runs (8 atoms, 25 k-points): 10 s (bands at 11 k-points) and 15 s (with a search for the band edges over many further k-points) on 16 vCPUs (AMD EPYC).", "Together these used 29 vCPU-minutes."]}}